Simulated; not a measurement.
{"material": "amorphous Sb₃₆Ge₁₄Te₅₀", "nominal_atomic_percent": {"Ge": 14.0, "Sb": 36.0, "Te": 50.0}, "how_its_cells_were_made": "A learned potential (a NEP) cooled 6 melts of about 100 atoms (starting temperature 1200 K) at 0.7 to 2.1 K/ps, under 0.3 GPa, and another, PET-MAD, annealed them. VASP, in r²SCAN+rVV10 without spin, then relaxed each glass's atoms and volume at 0 K. The melts were cooled under a load, which was chosen to bring six trial glasses near their measured densities. So fast a quench leaves more disorder than a real glass has, and the composition may really crystallise or unmix.", "cell": "Number 6 of 6. One cell's values scatter about the glass's.", "atoms_in_the_cell": {"Ge": 14, "Sb": 36, "Te": 50}, "structure": {"method": "A learned potential's quench, last relaxed in r²SCAN+rVV10 by our DFT code.", "cubic_cell_side_angstrom": 14.902, "positions_angstrom": {"Ge": [[14.47, 3.89, 6.79], [12.33, 6.5, 9.0], [10.91, 3.73, 11.58], [11.86, 6.67, 0.96], [5.29, 1.83, 11.11], [13.81, 14.28, 5.59], [0.27, 13.64, 13.28], [8.04, 4.72, 0.58], [5.04, 3.67, 12.96], [8.59, 1.58, 2.77], [7.51, 5.54, 6.66], [0.75, 0.47, 2.6], [8.83, 8.91, 9.38], [5.57, 3.93, 9.44]], "Sb": [[9.2, 12.9, 4.68], [7.79, 0.65, 14.48], [9.4, 0.0, 10.38], [2.51, 0.15, 13.89], [5.98, 7.52, 14.31], [3.73, 11.41, 3.96], [7.3, 1.36, 6.75], [0.4, 7.05, 14.42], [2.41, 4.3, 13.21], [13.18, 11.15, 1.09], [5.18, 11.33, 0.02], [5.96, 5.99, 11.83], [2.13, 14.05, 9.47], [14.04, 1.83, 10.56], [11.47, 14.08, 12.24], [10.88, 5.16, 3.03], [7.03, 8.94, 5.93], [11.45, 10.31, 13.26], [11.95, 4.71, 7.05], [7.4, 9.91, 13.57], [4.01, 7.77, 2.0], [11.34, 11.09, 5.49], [4.74, 0.34, 2.32], [0.16, 4.71, 4.3], [9.93, 8.46, 0.07], [5.92, 4.48, 4.71], [1.24, 4.77, 8.72], [0.08, 8.9, 6.37], [14.6, 10.36, 11.02], [1.52, 11.25, 7.7], [2.35, 9.6, 9.99], [6.05, 11.93, 9.3], [14.36, 13.8, 10.65], [11.73, 1.42, 5.18], [3.03, 0.72, 6.17], [7.88, 12.7, 11.51]], "Te": [[12.88, 9.0, 8.33], [5.8, 3.37, 0.59], [6.15, 7.32, 8.08], [13.13, 8.27, 12.3], [2.32, 5.46, 1.04], [10.47, 10.5, 2.06], [13.26, 2.89, 3.06], [9.4, 7.25, 5.93], [6.5, 9.26, 10.89], [14.18, 5.47, 10.61], [4.1, 10.56, 6.67], [13.65, 11.64, 3.92], [10.05, 6.51, 10.26], [9.6, 14.52, 6.99], [3.62, 9.06, 13.96], [13.51, 14.0, 0.44], [0.05, 1.37, 7.39], [8.11, 3.69, 8.53], [0.72, 11.08, 13.61], [10.33, 10.95, 10.69], [1.99, 7.34, 7.77], [5.79, 14.49, 12.73], [9.29, 3.05, 4.95], [2.51, 2.29, 3.85], [1.89, 9.34, 3.25], [4.34, 3.62, 7.05], [8.12, 6.29, 2.66], [8.6, 2.29, 11.83], [8.92, 5.77, 13.31], [12.41, 1.76, 12.98], [2.6, 1.6, 11.08], [13.95, 8.02, 1.82], [13.26, 5.06, 14.35], [3.13, 6.37, 11.37], [0.95, 2.06, 0.29], [11.63, 2.4, 9.13], [1.43, 13.41, 5.13], [12.76, 12.67, 7.49], [4.22, 6.68, 4.67], [5.63, 14.79, 8.64], [6.01, 10.15, 2.55], [10.75, 14.77, 3.0], [9.74, 13.49, 14.37], [5.35, 14.32, 4.91], [6.98, 13.59, 1.56], [3.44, 12.15, 11.15], [10.1, 3.1, 1.02], [8.23, 11.16, 7.27], [2.6, 13.47, 1.53], [13.0, 6.64, 4.99]]}}, "density": {"method": "The volume that VASP's r²SCAN+rVV10 gave after the learned potential's quench.", "known_error": "It was about 4% under the measured density in 32 chalcogenide glasses and films.", "g_per_cm3": 5.91}, "thermal_conductivity": {"method": "Calculated by the harmonic theory of Allen and Feldman, in r²SCAN+rVV10 without spin, by our plane-wave PAW DFT code. That relaxed the cell's atoms again at its volume, to 0.003 eV/Å, and found its force constants by perturbation theory, at 300 eV and Γ. They were interpolated to 4×4×4 wavevectors, with the long-ranged forces of the Born charges. A mode's diffusivity sums its couplings to the others by the heat flux, and we gave that sum's delta function a Gaussian's standard deviation of 0.29 meV, which is four spacings of the lower half of the modes. The modes have Bose–Einstein statistics, and the structure is frozen at every temperature. Anharmonicity, the long free paths of sound waves, any electrons' heat and a film's interfaces are left out.", "known_error": "It usually reads low, and it failed its check on changes. For about 35 chalcogenide glasses and films at room temperature, it gave a median of about 0.75 of the measured value, and 0.6 to 1.15 for eight in ten. Most bulk selenides read about 0.7, as did Ge₂Sb₂Te₅, the best-measured film, while one laboratory's films and two Te-rich glasses mostly read high. It followed the changes among bulk Ge–Ga–Se glasses, but among like tellurides it did worse than assuming none. Other temperatures are unchecked, and many such glasses soften or crystallise below 600 K.", "at_300_k_w_per_m_k": 0.173, "along_x_y_and_z_at_300_k_w_per_m_k": [0.162, 0.185, 0.171], "by_temperature_w_per_m_k": {"100 K": 0.161, "150 K": 0.168, "200 K": 0.171, "250 K": 0.172, "300 K": 0.173, "400 K": 0.174, "500 K": 0.174, "600 K": 0.174}}, "dielectric_response": {"method": "Perturbation theory in r²SCAN+rVV10 by our DFT code, on one shifted k-point, with the ions' part from the harmonic modes at Γ. One soft mode can dominate that part in a cell.", "known_error": "These weren't checked against measurements, and defect levels in a quenched cell's gap can inflate them. In 99 chalcogenide cells the electronic constant was a median 6% above that of a method in VASP, and the static one 9%. In this cell, the program warned that the k-points may be too few for this response.", "electronic_dielectric_constant": 24.9, "static_dielectric_constant": 57.8, "mean_born_charges_e": {"Ge": 2.15, "Sb": 2.73, "Te": -2.57}}, "notes_on_the_results": {"remarks": ["4 of the 6 melts showed Bragg peaks at first, and ended amorphous only when cooled again, faster."]}, "run_times": ["r²SCAN+rVV10 relaxation, perturbation theory with a field and Allen–Feldman sums in our DFT code (100 atoms): 2,869 s on 16 vCPUs (AMD EPYC)."]}